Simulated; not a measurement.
{"formula": "PdAu2Sn2", "space_group": "C2/c", "property": "optical response and colour of a metal", "method": {"name": "r²SCAN", "program": "dft", "known_error": "In our tests on 21 metals, its reflectance near 633 nm missed the measured one by 4 percentage points in the median, but by 19 to 28 in copper, TiN and AuAl₂, and in an earlier test by 38 in VN."}, "notes": ["The spectrum is that of independent particles, without local fields or spin–orbit coupling. The free electrons' damping isn't calculated, but taken as 0.1 eV. The transitions between bands are smeared by 0.1 eV, and their lifetimes, which would smooth peaks and dips, are left out.", "A reflectance is a flat surface's at normal incidence, and the colour is that of its mirror reflection in daylight. They and ε are means over polarisations. The film is free-standing and has that mean ε, and the sunlight is AM1.5G. The sphere is far smaller than the wavelength, and a value for a range is a mean over photon energy.", "r²SCAN puts the filled d bands of Au too high, so any transitions from them begin too low, in a true metal by some tenths of an eV.", "The lowest plasmon is taken as the first energy at which ε₁ rises through zero with an ε₂ under 2, or under 5 if that zero is sharp. The strongest peak of energy loss can lie far higher. Over 8 eV ε₁ often grazes zero, so the plasmon can be many eV wide, and another zero could have counted. Its energy hasn't been tested against measurement."], "structure": {"cell": {"a": 8.973, "b": 6.729, "c": 7.067, "beta": 110.84}, "sites": [["Pd", "4e", 0, 0.2247, 0.25], ["Au", "8f", 0.1117, 0.3821, 0.9495], ["Sn", "8f", 0.1609, 0.0976, 0.6521]], "relaxed_in": "r²SCAN", "starting_structure": "a calculated one from the Alexandria database"}, "values": {"unscreened_plasma_energy_of_free_electrons_eV": 5.48, "least_unscreened_plasma_energy_over_polarisations_eV": 4.83, "polarisation_of_plasmon_and_onset": "in the direction in which the crystal conducts best", "lowest_plasmon_eV": 12.13, "interband_onset_eV": null, "reflectance_percent": {"450 nm": 66, "550 nm": 71, "633 nm": 70, "650 nm": 70}, "permittivity_at_633_nm": {"ε1": -14, "ε2": 25}, "interband_ε2": {"0.5 eV": 105, "0.75 eV": 75, "1 eV": 54, "1.25 eV": 41, "1.5 eV": 36, "2 eV": 24, "3 eV": 11, "5 eV": 5.8}, "plasmonic_quality_−ε1/ε2_at_633_nm": 0.59, "colour_CIELAB": {"L*": 87, "a*": -1, "b*": 4, "C*": 4}, "sunlight_absorbed_by_an_opaque_piece_percent": 28, "daylight_through_a_10_nm_film_percent": 18, "width_of_hyperbolic_range_eV": 0.0, "absorption_of_a_small_sphere_in_water_um2_per_um3": {"400 to 700 nm": 14, "700 to 1350 nm": 3.0}, "mean_interband_ε2_from_800_to_2500_nm": 59}, "ground_state": {"method": "r²SCAN", "program": "dft", "energy_above_hull_meV_per_atom": 89, "magnetic_order": "none"}, "notes_on_the_results": {"notes": ["The free electrons' plasma energy is 5.48 eV (6.2 nearly perpendicular to the bc plane, 5.3 at 3° from c and 4.8 along b). The plasmon is given for light polarised in the direction in which the crystal conducts best. With the transitions between bands, the lowest plasmon lies at 12.13 eV, where that polarisation's ε₁ rises through zero and ε₂, with the free electrons' part, is 1.3.", "For light polarised in the direction in which the crystal conducts best, the ε₂ of the transitions between bands is already over 1 at 0.3 eV, the lowest energy that is looked at, so no onset is given. A clear window, in which it stays under 1 just above the plasmon, is looked for only where the plasmon lies under 5 eV.", "At 633 nm, depending on the polarisation, the reflectance runs from 68 to 72%, a contrast of 4 points.", "The absorption of a small sphere of it in water has no strong, clear peak between 0.5 and 5 eV, but rises to 91 μm² per μm³ by 5 eV. The sphere's plasmon needs ε₁ near −3.5 and a small ε₂."]}, "run_times": {"this_property": ["r²SCAN single point with independent-particle optics (10 atoms, 320 k-points, 154 bands, k·p interpolation between the k-points): 82 s on 16 vCPUs (Intel Xeon)."]}}